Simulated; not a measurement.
{"formula": "C2H6N4O", "space_group": "P2_1/c", "property": "relaxed structure and formation energy", "method": {"name": "r²SCAN+rVV10", "program": "dft", "known_error": "On molecular and organic crystals with hydrogen in our tests, none with a Hubbard U, it put 14 formation energies 0.1 eV per atom below their measured enthalpies, and made volumes 5% too small, on average. Its competing phases and elements may have used any of our builds. Put on one zero, their energies agreed within 0.13 meV per atom in nine of ten, but about one magnetic run in fifty ended in another state."}, "notes": ["The hull is built from a list of measured and predicted phases of these elements, in the same method. Most of those were relaxed by a learned potential and then loosely by DFT, which in a few left the potential's cell as it was.", "The formation energy leaves out zero-point energy, which matters with so much hydrogen, and in our tests those of compounds rich in N–H bonds lay 0.06 to 0.19 eV per atom below their measured enthalpies.", "The cohesive energy is relative to free atoms, and not to free molecules.", "An organic compound can lie far above the hull and still keep, since its bonds change only over high barriers.", "The groups are judged by their atoms' distances, and leave out bonds to metals.", "A label such as C1 counts that element's sites, in the structure's order.", "The formation energy is relative to graphite, H₂ molecules, O₂ molecules and N₂ molecules.", "Our list of phases has no other structure of this formula, so none was compared.", "In a crystal of molecules, the gap in r²SCAN+rVV10 was typically 35 to 45% narrower than by G₀W₀ in our tests."], "structure": {"cell": {"a": 3.712, "b": 10.996, "c": 11.01, "beta": 91.75}, "sites": [["C", "4e", 0.0825, 0.1678, 0.2558], ["C", "4e", 0.1793, 0.7442, 0.9121], ["H", "4e", 0.1731, 0.1146, 0.8023], ["H", "4e", 0.2308, -0.0076, 0.897], ["H", "4e", 0.2721, 0.5613, 0.9118], ["H", "4e", 0.3958, 0.6372, 0.0462], ["H", "4e", 0.5133, 0.1128, 0.9102], ["H", "4e", 0.4819, 0.518, 0.7117], ["O", "4e", 0.1764, 0.6586, 0.4728], ["N", "4e", 0.0567, 0.7364, 0.7932], ["N", "4e", 0.2159, 0.0854, 0.3086], ["N", "4e", 0.3087, 0.6402, 0.9585], ["N", "4e", 0.3569, 0.0608, 0.8502]], "relaxed_in": "r²SCAN+rVV10", "before_relaxation": {"source": "a measured one from the Crystallography Open Database", "space_group": "P2_1/c", "cell": {"a": 3.889, "b": 11.21, "c": 10.964, "beta": 92.57}, "sites": [["C", "4e", 0.0888, 0.1624, 0.2559], ["C", "4e", 0.1757, 0.7496, 0.9095], ["H", "4e", 0.207, 0.1158, 0.8075], ["H", "4e", 0.246, 0.0066, 0.8887], ["H", "4e", 0.264, 0.578, 0.9175], ["H", "4e", 0.378, 0.6446, 0.034], ["H", "4e", 0.488, 0.1095, 0.9037], ["H", "4e", 0.499, 0.5293, 0.7083], ["O", "4e", 0.1879, 0.6544, 0.4688], ["N", "4e", 0.044, 0.74, 0.7914], ["N", "4e", 0.2146, 0.0806, 0.306], ["N", "4e", 0.2956, 0.647, 0.9573], ["N", "4e", 0.3557, 0.0657, 0.849]]}}, "values": {"formation_energy_eV_per_atom": -0.377, "energy_above_hull_meV_per_atom": 65, "cohesive_energy_eV_per_atom": 4.34, "band_gap_eV": 5.07, "gap_is_direct": true, "least_direct_gap_eV": 5.07, "density_g_per_cm3": 1.51, "volume_Å3_per_atom": 8.64, "magnetic_order": "none", "covalent_groups_of_non_metals_per_formula_unit": {"C2H2N3O": 1, "NH4": 1}, "dimensions_of_bonding": 0, "is_polar": false, "nearest_neighbours_Å": {"H–N": 1.01, "C–N": 1.18, "C–O": 1.26}, "neighbours": {"C1": "2 N at 1.18 and 1.29 Å (175° apart)", "C2": "1 O at 1.26 Å and 2 N at 1.34 and 1.38 Å", "H1, H3 and H6": "1 N at 1.02 to 1.04 Å, facing 1 N at 1.86 to 1.98 Å (N–H···N 165 to 175°)", "H2 and H5": "1 N at 1.03 to 1.04 Å, facing 1 O at 1.77 to 1.87 Å (N–H···O 158 to 163°)", "H4": "1 N at 1.01 Å, facing 1 N at 2.19 Å (N–H···N 153°)", "O": "1 C at 1.26 Å", "N1": "2 C at 1.29 and 1.38 Å (118° apart)", "N2": "1 C at 1.18 Å", "N3": "2 H at 1.01 and 1.02 Å (119° apart) and 1 C at 1.34 Å", "N4": "4 H (2 at 1.03 and 2 at 1.04 Å)"}, "lowest_mixture_of_other_formulas": [{"formula": "C3H6N6", "space_group": "P2_1/c", "share_of_atoms": 0.577, "formation_energy_eV_per_atom": -0.23}, {"formula": "NH4CH2O2N", "space_group": "Ibam", "share_of_atoms": 0.423, "formation_energy_eV_per_atom": -0.731, "structure_is_from": "the Materials Project"}], "energy_above_that_mixture_meV_per_atom": 65}, "measured": ["Measured at an unlisted temperature: a = 3.889 Å, b = 11.210 Å, c = 10.964 Å and β = 92.57° (Zeitschrift für Naturforschung B 59, 1229, 2004; COD 7222828). The relaxed volume is 5.9% smaller. In the measured cell, the relaxed fractional coordinates put every atom but H within 0.10 Å of its measured place, and every H within 0.20 Å. A measured place of H is often rough, above all where it was found with X-rays, which hardly see H and put it too near the atom that it is bonded to.", "Measured: volume 9.18 Å³/atom (diffraction)."], "notes_on_the_results": {"notes": ["DFT reaches this structure both by itself and after a learned potential has taken the relaxation's first steps. No distortion of lower symmetry was looked for, except any that an order of spins or orbitals brings, so the crystal may be unstable against one.", "Its volume ends 6% smaller than in the measured structure from which it began. The calculation leaves out thermal and zero-point expansion.", "The strongest bonds, judged by their lengths, form separate C₂H₂ON₃ and NH₄ groups, and the shortest contact between those is H–O at 1.77 Å. Between atoms other than H it is O–N at 2.78 Å.", "The relaxed crystal is itself among the listed phases, one from the Materials Project, and the Materials Project or the COD lists a sample in its space group.", "No moments survive from a start with parallel spins.", "The band gap is direct, at the zone-boundary point k = (0.5, 0, 0). Here k is in the reciprocal axes of the conventional cell."]}, "run_times": {"relaxation_and_ground_state": ["The learned potential PET-MAD, first guess at the structure, which DFT may not use (52 atoms): 23 s on 4 vCPUs (AMD EPYC).", "r²SCAN+rVV10 single point, 2 runs (52 atoms, 20 k-points, spin-polarised): 9 to 11 s each on 16 vCPUs (AMD EPYC).", "r²SCAN+rVV10 relaxation, 5 runs (52 atoms): from 12 s (24 k-points, 2 steps) to 20 s (20 k-points, 12 steps) on 16 vCPUs (AMD EPYC), summing to 74 s.", "r²SCAN+rVV10 single point with band energies, 2 runs (52 atoms, 24 k-points): 12 s (bands at 17 k-points) and 23 s (bands at 81 k-points) on 16 vCPUs (AMD EPYC).", "Together these used 36 vCPU-minutes."]}}